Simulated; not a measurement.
{"formula": "Ba2Au3ZnSb4", "space_group": "P-4m2", "property": "optical response and colour of a metal", "method": {"name": "r²SCAN+rVV10", "program": "dft", "known_error": "In our tests on 21 metals, its reflectance near 633 nm missed the measured one by 4 percentage points in the median, but by 19 to 28 in copper, TiN and AuAl₂, and in an earlier test by 38 in VN."}, "notes": ["The spectrum is that of independent particles, without local fields or spin–orbit coupling. The free electrons' damping isn't calculated, but taken as 0.1 eV. The transitions between bands are smeared by 0.1 eV, and their lifetimes, which would smooth peaks and dips, are left out.", "A reflectance is a flat surface's at normal incidence, and the colour is that of its mirror reflection in daylight. They and ε are means over polarisations. The film is free-standing and has that mean ε, and the sunlight is AM1.5G. The sphere is far smaller than the wavelength, and a value for a range is a mean over photon energy. The dip is the lowest clear local minimum from 390 to 750 nm, and its place is only rough.", "r²SCAN+rVV10 puts the filled d bands of Au too high, so any transitions from them begin too low, in a true metal by some tenths of an eV.", "The lowest plasmon is taken as the first energy at which ε₁ rises through zero with an ε₂ under 2, or under 5 if that zero is sharp. The strongest peak of energy loss can lie far higher. Over 8 eV ε₁ often grazes zero, so the plasmon can be many eV wide, and another zero could have counted. Its energy hasn't been tested against measurement."], "structure": {"cell": {"a": 4.89, "c": 10.997}, "sites": [["Ba", "2g", 0, 0.5, 0.2416], ["Au", "1a", 0, 0, 0], ["Au", "2g", 0, 0.5, 0.6292], ["Zn", "1b", 0.5, 0.5, 0], ["Sb", "1c", 0.5, 0.5, 0.5], ["Sb", "1d", 0, 0, 0.5], ["Sb", "2g", 0, 0.5, 0.8751]], "relaxed_in": "r²SCAN+rVV10", "starting_structure": "a calculated one from the Alexandria database"}, "values": {"unscreened_plasma_energy_of_free_electrons_eV": 4.04, "least_unscreened_plasma_energy_over_polarisations_eV": 1.9, "polarisation_of_plasmon_and_onset": "across c", "lowest_plasmon_eV": 11.26, "interband_onset_eV": null, "reflectance_percent": {"450 nm": 48, "550 nm": 46, "633 nm": 46, "650 nm": 47}, "permittivity_at_633_nm": {"ε1": 3.5, "ε2": 15}, "dip_in_reflectance": {"wavelength_nm": 600, "reflectance_percent": 45}, "interband_ε2": {"0.5 eV": 36, "0.75 eV": 17, "1 eV": 13, "1.25 eV": 12, "1.5 eV": 14, "2 eV": 15, "3 eV": 15, "5 eV": 7.0}, "colour_CIELAB": {"L*": 74, "a*": 0, "b*": -2, "C*": 2}, "sunlight_absorbed_by_an_opaque_piece_percent": 47, "daylight_through_a_10_nm_film_percent": 28, "width_of_hyperbolic_range_eV": 0.0, "absorption_of_a_small_sphere_in_water_um2_per_um3": {"400 to 700 nm": 15, "700 to 1350 nm": 6.9}, "mean_interband_ε2_from_800_to_2500_nm": 16}, "ground_state": {"method": "r²SCAN+rVV10", "program": "dft", "energy_above_hull_meV_per_atom": 30, "magnetic_order": "none"}, "notes_on_the_results": {"notes": ["The free electrons' plasma energy is 4.04 eV (4.8 across c and 1.9 along c). The plasmon is given for light polarised across c, where the crystal conducts best. That polarisation's ε₁ first rises through zero at 1.87 eV, but with an ε₂ of 14 that is too damped to count as a plasmon. The lowest zero that is sharp, or has little loss, is the plasmon at 11.26 eV.", "Up to 8 eV, the mean ε₂ of the transitions between bands has a local peak of 17 at 2.4 eV. For light polarised across c, the ε₂ of the transitions between bands is already over 1 at 0.3 eV, the lowest energy that is looked at, so no onset is given. A clear window, in which it stays under 1 just above the plasmon, is looked for only where the plasmon lies under 5 eV.", "The absorption of a small sphere of it in water has no strong, clear peak between 0.5 and 5 eV, but rises to 75 μm² per μm³ by 5 eV. The sphere's plasmon needs ε₁ near −3.5 and a small ε₂.", "From 0.3 eV, the lowest energy that is looked at, to 1.86 eV, ε₁ is negative for one polarisation and positive for another, and that is the widest of several such stretches. But to count as hyperbolic it has to be larger in size than ε₂ in both, and no such range is 0.05 eV wide. Within that stretch it comes nearest at 1.07 eV, where ε is −14 + 15i across c and 9.9 + 11i along c."]}, "run_times": {"this_property": ["r²SCAN+rVV10 single point with independent-particle optics (10 atoms, 256 k-points, 128-point k-mesh for the optics, 159 bands, k·p interpolation between the k-points): 2.1 min on 4 vCPUs (AMD EPYC)."]}}